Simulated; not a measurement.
{"formula": "Bi2TiO5", "space_group": "Pnma", "property": "infrared spectrum", "method": {"name": "r²SCAN, from the harmonic vibrations at Γ and the Born charges", "program": "dft", "known_error": "In our tests of r²SCAN on 200 measured infrared and Raman lines of 41 crystals, half of the frequencies were within 1.6% and nine in ten within 7%, soft ones worst, but no intensity was compared with a measurement."}, "notes": ["By symmetry, the optical modes are 16Ag + 8B1g + 16B2g + 8B3g, seen in Raman spectra alone; 15B1u + 7B2u + 15B3u, seen in infrared spectra alone; and 8Au, seen in neither.", "Only a few kinds of bond are examined in naming a mode's motion, so it may also stretch others.", "The lines are at their harmonic, transverse frequencies, and a negative one is imaginary. Stability away from Γ wasn't calculated. Intensities are areas, averaged over directions and for a mole of the formula as it's written. A relative one has the largest as 100, and is null where symmetry forbids the line. Brackets give the direction of the field that is absorbed. Only the main shares of the kinetic energy are given.", "The values leave out spin–orbit coupling.", "The remaining notes are on the crystal's structure and ground state.", "With spin–orbit coupling a gap in r²SCAN is usually too narrow, so it needn't be nearer the real one than the gap without."], "caution": "Some of these results are doubtful; see the notes after them.", "values": {"infrared_active_lines": 37, "strongest_line_cm-1": 172, "its_intensity_km_per_mol": 1630, "total_intensity_km_per_mol": 10044, "highest_polar_longitudinal_frequency_cm-1": 844, "lines": [{"frequency_cm-1": -18, "symmetry": "B3g", "relative_intensity": null, "raman_active": true, "kinetic_energy": "Bi 90%"}, {"frequency_cm-1": 10, "symmetry": "B1g", "relative_intensity": null, "raman_active": true, "kinetic_energy": "Bi 89%"}, {"frequency_cm-1": 22, "symmetry": "Au", "relative_intensity": null, "raman_active": false, "kinetic_energy": "Bi 91%"}, {"frequency_cm-1": 38, "symmetry": "B3u (∥ a)", "relative_intensity": 1, "raman_active": false, "kinetic_energy": "Bi 86%"}, {"frequency_cm-1": 38, "symmetry": "B2g", "relative_intensity": null, "raman_active": true, "kinetic_energy": "Bi 84%"}, {"frequency_cm-1": 40, "symmetry": "B2u (∥ b)", "relative_intensity": 3, "raman_active": false, "kinetic_energy": "Bi 88%"}, {"frequency_cm-1": 42, "symmetry": "Ag", "relative_intensity": null, "raman_active": true, "kinetic_energy": "Bi 87%"}, {"frequency_cm-1": 47, "symmetry": "B1u (∥ c)", "relative_intensity": 0, "raman_active": false, "kinetic_energy": "Bi 81%, O 16%"}, {"frequency_cm-1": 47, "symmetry": "B1g", "relative_intensity": null, "raman_active": true, "kinetic_energy": "Bi 88%"}, {"frequency_cm-1": 53, "symmetry": "Ag", "relative_intensity": null, "raman_active": true, "kinetic_energy": "O 54%, Bi 24%, Ti 22%"}, {"frequency_cm-1": 54, "symmetry": "B3u (∥ a)", "relative_intensity": 0, "raman_active": false, "kinetic_energy": "Bi 93%"}, {"frequency_cm-1": 54, "symmetry": "Au", "relative_intensity": null, "raman_active": false, "kinetic_energy": "Bi 96%"}, {"frequency_cm-1": 57, "symmetry": "B3g", "relative_intensity": null, "raman_active": true, "kinetic_energy": "Bi 97%"}, {"frequency_cm-1": 59, "symmetry": "Ag", "relative_intensity": null, "raman_active": true, "kinetic_energy": "Bi 67%, O 26%"}, {"frequency_cm-1": 77, "symmetry": "B2g", "relative_intensity": null, "raman_active": true, "kinetic_energy": "Bi 83%"}, {"frequency_cm-1": 80, "symmetry": "Ag", "relative_intensity": null, "raman_active": true, "kinetic_energy": "Bi 85%"}, {"frequency_cm-1": 84, "symmetry": "B1u (∥ c)", "relative_intensity": 4, "raman_active": false, "kinetic_energy": "Bi 46%, O 36%, Ti 18%"}, {"frequency_cm-1": 89, "symmetry": "B1g", "relative_intensity": null, "raman_active": true, "kinetic_energy": "O 45%, Ti 42%"}, {"frequency_cm-1": 95, "symmetry": "B3u (∥ a)", "relative_intensity": 2, "raman_active": false, "kinetic_energy": "O 58%, Ti 32%"}, {"frequency_cm-1": 98, "symmetry": "B2g", "relative_intensity": null, "raman_active": true, "kinetic_energy": "Bi 65%, O 29%"}, {"frequency_cm-1": 101, "symmetry": "B1u (∥ c)", "relative_intensity": 5, "raman_active": false, "kinetic_energy": "Bi 69%, O 24%"}, {"frequency_cm-1": 104, "symmetry": "B2u (∥ b)", "relative_intensity": 19, "raman_active": false, "kinetic_energy": "Ti 41%, Bi 29%, O 29%"}, {"frequency_cm-1": 117, "symmetry": "B2g", "relative_intensity": null, "raman_active": true, "kinetic_energy": "Bi 71%, O 20%"}, {"frequency_cm-1": 121, "symmetry": "B1u (∥ c)", "relative_intensity": 2, "raman_active": false, "kinetic_energy": "Bi 81%, O 15%"}, {"frequency_cm-1": 121, "symmetry": "B3g", "relative_intensity": null, "raman_active": true, "kinetic_energy": "Ti 69%, O 28%"}, {"frequency_cm-1": 124, "symmetry": "Ag", "relative_intensity": null, "raman_active": true, "kinetic_energy": "Bi 65%, O 28%"}, {"frequency_cm-1": 129, "symmetry": "Au", "relative_intensity": null, "raman_active": false, "kinetic_energy": "Ti 76%, O 16%"}, {"frequency_cm-1": 136, "symmetry": "B3u (∥ a)", "relative_intensity": 4, "raman_active": false, "kinetic_energy": "Bi 73%, O 18%"}, {"frequency_cm-1": 138, "symmetry": "B2g", "relative_intensity": null, "raman_active": true, "kinetic_energy": "Bi 49%, O 28%, Ti 22%"}, {"frequency_cm-1": 153, "symmetry": "B1u (∥ c)", "relative_intensity": 3, "raman_active": false, "kinetic_energy": "O 82%"}, {"frequency_cm-1": 158, "symmetry": "Ag", "relative_intensity": null, "raman_active": true, "kinetic_energy": "O 55%, Bi 36%"}, {"frequency_cm-1": 165, "symmetry": "B3g", "relative_intensity": null, "raman_active": true, "kinetic_energy": "O 81%"}, {"frequency_cm-1": 167, "symmetry": "Ag", "relative_intensity": null, "raman_active": true, "kinetic_energy": "O 88%"}, {"frequency_cm-1": 167, "symmetry": "B3u (∥ a)", "relative_intensity": 26, "raman_active": false, "kinetic_energy": "O 59%, Bi 26%, Ti 15%"}, {"frequency_cm-1": 172, "symmetry": "B2u (∥ b)", "relative_intensity": 100, "raman_active": false, "kinetic_energy": "O 79%, Ti 18%"}, {"frequency_cm-1": 174, "symmetry": "B1g", "relative_intensity": null, "raman_active": true, "kinetic_energy": "O 59%, Ti 33%"}, {"frequency_cm-1": 176, "symmetry": "Au", "relative_intensity": null, "raman_active": false, "kinetic_energy": "O 92%"}, {"frequency_cm-1": 177, "symmetry": "B2g", "relative_intensity": null, "raman_active": true, "kinetic_energy": "O 75%, Bi 23%"}, {"frequency_cm-1": 188, "symmetry": "B3u (∥ a)", "relative_intensity": 10, "raman_active": false, "kinetic_energy": "O 73%, Bi 17%"}, {"frequency_cm-1": 189, "symmetry": "B2g", "relative_intensity": null, "raman_active": true, "kinetic_energy": "O 77%, Ti 19%"}, {"frequency_cm-1": 192, "symmetry": "B1u (∥ c)", "relative_intensity": 7, "raman_active": false, "kinetic_energy": "O 71%, Ti 16%"}, {"frequency_cm-1": 209, "symmetry": "B2u (∥ b)", "relative_intensity": 61, "raman_active": false, "kinetic_energy": "O 72%, Ti 26%"}, {"frequency_cm-1": 213, "symmetry": "B1g", "relative_intensity": null, "raman_active": true, "kinetic_energy": "O 81%, Ti 18%"}, {"frequency_cm-1": 215, "symmetry": "B3g", "relative_intensity": null, "raman_active": true, "kinetic_energy": "O 89%"}, {"frequency_cm-1": 217, "symmetry": "Au", "relative_intensity": null, "raman_active": false, "kinetic_energy": "O 92%"}, {"frequency_cm-1": 220, "symmetry": "B2g", "relative_intensity": null, "raman_active": true, "kinetic_energy": "O 95%"}, {"frequency_cm-1": 235, "symmetry": "Ag", "relative_intensity": null, "raman_active": true, "kinetic_energy": "O 66%, Ti 23%"}, {"frequency_cm-1": 237, "symmetry": "B3u (∥ a)", "relative_intensity": 14, "raman_active": false, "kinetic_energy": "O 95%"}, {"frequency_cm-1": 256, "symmetry": "B1u (∥ c)", "relative_intensity": 2, "raman_active": false, "kinetic_energy": "O 86%"}, {"frequency_cm-1": 272, "symmetry": "B2g", "relative_intensity": null, "raman_active": true, "kinetic_energy": "O 53%, Ti 41%"}, {"frequency_cm-1": 278, "symmetry": "B1u (∥ c)", "relative_intensity": 0, "raman_active": false, "kinetic_energy": "O 83%"}, {"frequency_cm-1": 292, "symmetry": "Ag", "relative_intensity": null, "raman_active": true, "kinetic_energy": "O 91%"}, {"frequency_cm-1": 293, "symmetry": "Au", "relative_intensity": null, "raman_active": false, "kinetic_energy": "O 94%", "motion": "stretches Ti–O"}, {"frequency_cm-1": 294, "symmetry": "B3u (∥ a)", "relative_intensity": 0, "raman_active": false, "kinetic_energy": "O 92%"}, {"frequency_cm-1": 301, "symmetry": "B2u (∥ b)", "relative_intensity": 63, "raman_active": false, "kinetic_energy": "O 98%"}, {"frequency_cm-1": 311, "symmetry": "B3g", "relative_intensity": null, "raman_active": true, "kinetic_energy": "O 94%"}, {"frequency_cm-1": 332, "symmetry": "B3u (∥ a)", "relative_intensity": 9, "raman_active": false, "kinetic_energy": "O 75%, Ti 21%"}, {"frequency_cm-1": 337, "symmetry": "B1g", "relative_intensity": null, "raman_active": true, "kinetic_energy": "O 98%"}, {"frequency_cm-1": 363, "symmetry": "Ag", "relative_intensity": null, "raman_active": true, "kinetic_energy": "O 92%"}, {"frequency_cm-1": 367, "symmetry": "B2g", "relative_intensity": null, "raman_active": true, "kinetic_energy": "O 92%"}, {"frequency_cm-1": 371, "symmetry": "B1u (∥ c)", "relative_intensity": 0, "raman_active": false, "kinetic_energy": "O 73%, Ti 21%"}, {"frequency_cm-1": 389, "symmetry": "B3u (∥ a)", "relative_intensity": 0, "raman_active": false, "kinetic_energy": "O 72%, Ti 26%"}, {"frequency_cm-1": 399, "symmetry": "Ag", "relative_intensity": null, "raman_active": true, "kinetic_energy": "O 81%, Ti 17%"}, {"frequency_cm-1": 400, "symmetry": "B2g", "relative_intensity": null, "raman_active": true, "kinetic_energy": "O 84%"}, {"frequency_cm-1": 401, "symmetry": "B1u (∥ c)", "relative_intensity": 22, "raman_active": false, "kinetic_energy": "O 72%, Ti 27%"}, {"frequency_cm-1": 403, "symmetry": "Ag", "relative_intensity": null, "raman_active": true, "kinetic_energy": "O 86%"}, {"frequency_cm-1": 409, "symmetry": "B1g", "relative_intensity": null, "raman_active": true, "kinetic_energy": "O 100%"}, {"frequency_cm-1": 410, "symmetry": "Au", "relative_intensity": null, "raman_active": false, "kinetic_energy": "O 99%"}, {"frequency_cm-1": 414, "symmetry": "B2g", "relative_intensity": null, "raman_active": true, "kinetic_energy": "O 90%"}, {"frequency_cm-1": 424, "symmetry": "B3g", "relative_intensity": null, "raman_active": true, "kinetic_energy": "O 100%"}, {"frequency_cm-1": 424, "symmetry": "B2u (∥ b)", "relative_intensity": 0, "raman_active": false, "kinetic_energy": "O 100%"}, {"frequency_cm-1": 437, "symmetry": "B3u (∥ a)", "relative_intensity": 8, "raman_active": false, "kinetic_energy": "O 99%"}, {"frequency_cm-1": 438, "symmetry": "B1u (∥ c)", "relative_intensity": 29, "raman_active": false, "kinetic_energy": "O 96%"}, {"frequency_cm-1": 464, "symmetry": "B1u (∥ c)", "relative_intensity": 12, "raman_active": false, "kinetic_energy": "O 92%"}, {"frequency_cm-1": 469, "symmetry": "B3u (∥ a)", "relative_intensity": 1, "raman_active": false, "kinetic_energy": "O 96%"}, {"frequency_cm-1": 484, "symmetry": "B2g", "relative_intensity": null, "raman_active": true, "kinetic_energy": "O 92%"}, {"frequency_cm-1": 503, "symmetry": "Ag", "relative_intensity": null, "raman_active": true, "kinetic_energy": "O 90%"}, {"frequency_cm-1": 550, "symmetry": "B2u (∥ b)", "relative_intensity": 8, "raman_active": false, "kinetic_energy": "O 99%", "motion": "stretches Ti–O"}, {"frequency_cm-1": 552, "symmetry": "B3g", "relative_intensity": null, "raman_active": true, "kinetic_energy": "O 99%", "motion": "stretches Ti–O"}, {"frequency_cm-1": 553, "symmetry": "B1g", "relative_intensity": null, "raman_active": true, "kinetic_energy": "O 99%", "motion": "stretches Ti–O"}, {"frequency_cm-1": 554, "symmetry": "Au", "relative_intensity": null, "raman_active": false, "kinetic_energy": "O 99%", "motion": "stretches Ti–O"}, {"frequency_cm-1": 592, "symmetry": "B1u (∥ c)", "relative_intensity": 58, "raman_active": false, "kinetic_energy": "O 72%, Ti 28%", "motion": "stretches Ti–O"}, {"frequency_cm-1": 595, "symmetry": "Ag", "relative_intensity": null, "raman_active": true, "kinetic_energy": "O 67%, Ti 33%", "motion": "stretches Ti–O"}, {"frequency_cm-1": 605, "symmetry": "B3u (∥ a)", "relative_intensity": 88, "raman_active": false, "kinetic_energy": "O 65%, Ti 34%", "motion": "stretches Ti–O"}, {"frequency_cm-1": 614, "symmetry": "Ag", "relative_intensity": null, "raman_active": true, "kinetic_energy": "O 78%, Ti 22%", "motion": "stretches Ti–O"}, {"frequency_cm-1": 652, "symmetry": "B2g", "relative_intensity": null, "raman_active": true, "kinetic_energy": "O 81%, Ti 17%", "motion": "stretches Ti–O"}, {"frequency_cm-1": 665, "symmetry": "B3u (∥ a)", "relative_intensity": 0, "raman_active": false, "kinetic_energy": "O 83%, Ti 16%", "motion": "stretches Ti–O"}, {"frequency_cm-1": 668, "symmetry": "B1u (∥ c)", "relative_intensity": 6, "raman_active": false, "kinetic_energy": "O 92%", "motion": "stretches Ti–O"}, {"frequency_cm-1": 688, "symmetry": "B2g", "relative_intensity": null, "raman_active": true, "kinetic_energy": "O 83%, Ti 16%", "motion": "stretches Ti–O"}, {"frequency_cm-1": 764, "symmetry": "Ag", "relative_intensity": null, "raman_active": true, "kinetic_energy": "O 84%, Ti 16%", "motion": "stretches Ti–O"}, {"frequency_cm-1": 787, "symmetry": "B3u (∥ a)", "relative_intensity": 39, "raman_active": false, "kinetic_energy": "O 79%, Ti 20%", "motion": "stretches Ti–O"}, {"frequency_cm-1": 815, "symmetry": "B2g", "relative_intensity": null, "raman_active": true, "kinetic_energy": "O 73%, Ti 27%", "motion": "stretches Ti–O"}, {"frequency_cm-1": 815, "symmetry": "B1u (∥ c)", "relative_intensity": 6, "raman_active": false, "kinetic_energy": "O 75%, Ti 25%", "motion": "stretches Ti–O"}]}, "structure": {"cell": {"a": 11.313, "b": 3.913, "c": 11.049}, "sites": [["Bi", "4c", 0.0807, 0.25, 0.2168], ["Bi", "4c", 0.1386, 0.25, 0.552], ["Ti", "4c", 0.2101, 0.25, 0.8639], ["O", "4c", 0.0107, 0.25, 0.3976], ["O", "4c", 0.0609, 0.25, 0.8159], ["O", "4c", 0.2546, 0.25, 0.0293], ["O", "4c", 0.2525, 0.25, 0.3725], ["O", "4c", 0.3134, 0.25, 0.7308]], "relaxed_in": "r²SCAN", "starting_structure": "a calculated one from the Alexandria database"}, "ground_state": {"method": "r²SCAN", "program": "dft", "energy_above_hull_meV_per_atom": 37, "magnetic_order": "none"}, "notes_on_the_results": {"notes": ["The second strongest line, at 605 cm⁻¹, is 88% as strong as the strongest, so a small error could make them change places.", "The Born charges, as means over directions and each element's atoms, are 4.48 for Bi, 4.79 for Ti and −2.75 for O. A line's dipole needn't follow from the mean Born charges, since their principal values run from 3.52 to 5.39 for Bi, from 3.57 to 5.44 for Ti and from −5.11 to −1.14 for O.", "The lowest vibration at Γ, at 18i cm⁻¹, is too near zero to tell whether the crystal would distort.", "The remaining notes are on the crystal's structure and ground state.", "Another structure of this formula, one from the Materials Project in space group Cmc2_1, lies 23 meV per atom below the crystal.", "The ground state's band edges weren't searched for again with spin–orbit coupling, so its gap with that may be too wide.", "Without spin–orbit coupling, a wide gap in r²SCAN of an oxide of Bi is typically within about 10% of the measured edge of absorption."]}, "run_times": {"this_property": ["r²SCAN DFPT Γ-point phonons, permittivity and Born charges with their ground state (32 atoms, 20 k-points, further k-points of its own for the field's response): 1.7 min on 16 vCPUs (AMD EPYC)."]}}